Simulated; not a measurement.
{"formula": "SnI2O6F2", "space_group": "P2_1", "property": "large polarons", "method": {"name": "r²SCAN+rVV10, by Fröhlich's model and Feynman's solution of it, from the band masses, the Born charges and the vibrations at Γ, with the response to a field in r²SCAN", "program": "dft", "known_error": "In our tests on six simple semiconductors and halides, the electrons' coupling lay within 20% of the value that follows from measurements in five (listed by Devreese, arXiv:cond-mat/0004497) and was half of it in CuCl (whose measured phonon we took from memory), and holes, edges of d or f bands and compounds of Pb, Bi or Po weren't tested."}, "notes": ["Spin–orbit coupling is left out. Where an edge is made of the levels of Sn or I, other than s levels, it can change that carrier's mass severalfold, and the other values change with the mass.", "Masses are in electron masses, at the polar phonons' energy from each band edge, and α is the Fröhlich coupling. The model leaves out short-range forces, which can trap a carrier whatever its α.", "Here k is in the reciprocal vectors of the cell that is given.", "The remaining notes are on the crystal's structure and ground state.", "The gap in r²SCAN+rVV10 is typically 20 to 30% too narrow, by our tests."], "structure": {"cell": {"a": 5.421, "b": 9.868, "c": 6.157, "beta": 104.79}, "sites": [["Sn", "2a", 0.1947, 0, 0.289], ["I", "2a", 0.1966, 0.3885, 0.358], ["I", "2a", 0.4115, 0.619, 0.0592], ["O", "2a", 0.0512, 0.8741, 0.4869], ["O", "2a", 0.1393, 0.5667, 0.2856], ["O", "2a", 0.1402, 0.607, 0.8092], ["O", "2a", 0.3463, 0.1349, 0.1058], ["O", "2a", 0.4628, 0.4025, 0.6116], ["O", "2a", 0.4769, 0.4412, 0.1241], ["F", "2a", 0.0978, 0.8634, 0.0479], ["F", "2a", 0.2931, 0.1363, 0.5338]], "relaxed_in": "r²SCAN+rVV10", "starting_structure": "a measured one from the Crystallography Open Database"}, "values": {"electron_frohlich_coupling": 3.57, "electron_polaron_binding_meV": 190, "electron_polaron_mass_m_e": 2.9, "hole_frohlich_coupling": 7.56, "hole_polaron_binding_meV": null, "hole_polaron_mass_m_e": null, "mean_longitudinal_polar_phonon_meV": 52}, "ground_state": {"method": "r²SCAN+rVV10", "program": "dft", "energy_above_hull_meV_per_atom": 0, "magnetic_order": "none"}, "notes_on_the_results": {"notes": ["ε∞ is 3.51 and ε₀ is 10.2, and 1/ε∞ − 1/ε₀, as a mean over directions, is 0.183. The longitudinal polar modes that screen most lie between 26 and 106 meV. One mean stands for them only roughly.", "Electrons, at the zone-boundary point k = (0, 0, 0.5): the conductivity mass is 1.1, and α uses ⟨√m⟩² = 1.3. Summed over the polar modes, α is 3.57, and with a mean phonon of 51 meV the length √(ħ/2mω) is 7.6 Å. The polaron is bound by 190 meV, and its mass is 2.9. With the band's anisotropy, the coupling adds to the polaron's mass, to first order, as α = 4.20 would in a round band. By direction and band, the masses run from about 0.75 to 5.1 or more, so one mass stands for them only roughly. Another valley at a point near k = (0.5, 0.43, 0), 0.08 eV further from the gap, is left out.", "Holes, at a point near k = (0.32, 0, −0.24): the conductivity mass is 6.0, and α uses ⟨√m⟩² = 5.9. Summed over the polar modes, α is 7.56, and with a mean phonon of 51 meV the length √(ħ/2mω) is 3.5 Å. The polaron is bound by 460 meV, and its mass is 260. With the band's anisotropy, the coupling adds to the polaron's mass, to first order, as α = 10.58 would in a round band. By direction and band, the masses run from about 1.8 to 24 or more, so one mass stands for them only roughly. The polaron's binding and mass count as no value, since so strongly coupled a carrier may well trap itself and hop, which a large polaron's model doesn't describe. Many carriers would lie further from the edge than the band was followed, so the conductivity mass and the polaron's mass are rough.", "Each band within 0.12 eV of an edge is calculated out to 0.4 Å⁻¹ from it, and interpolated smoothly between the calculated directions. The conductivity mass is from the carriers' mean squared speed in those bands, by Boltzmann's weights. Their kT is set to two fifths of the phonons' energy, so that a parabolic band's current would be carried at that energy.", "For the coupling and the range of masses, a band is taken as a parabola in each direction, which understates α and the polaron's mass where it flattens further out. Where it doesn't reach the phonons' energy, the parabola is fitted where it comes nearest to that, and is rough. In the coupling, a split-off band counts by its Boltzmann factor at 300 K, or is left out if it's over 0.04 eV away and flat in some direction. A polaron's mass is the conductivity mass times the factor that Feynman's whole solution gives for the ellipsoid that best fits its band."]}, "run_times": {"this_property": ["r²SCAN+rVV10 finite-difference Γ-point phonons with their ground state (22 atoms, 32 k-points): 3.1 min on 16 vCPUs (AMD EPYC).", "r²SCAN DFPT permittivity and Born charges with their ground state (22 atoms, 32 k-points, further k-points of its own for the field's response): 12 s on 16 vCPUs (AMD EPYC).", "r²SCAN+rVV10 single point with band energies, 4 runs (22 atoms, 32 k-points): from 15 s (bands at 18 k-points) to 58 s (bands at 197 k-points) on 16 vCPUs (Intel Xeon), summing to 2.1 min.", "r²SCAN+rVV10 single point with band energies, 2 runs (22 atoms, 32 k-points): 24 s (bands at 1 k-point) and 31 s (bands at 6 k-points) on 4 vCPUs (Intel Xeon).", "Together these used 90 vCPU-minutes."]}}